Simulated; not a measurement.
{"formula": "RbPbNpCl6", "space_group": "P-31c", "property": "relaxed structure and formation energy", "method": {"name": "r²SCAN+U (U = 1 eV on Np)", "program": "dft", "known_error": "On 18 oxides and halides of Np and Pu in our tests, each left out of the fit of its elements' energies, it missed measured formation enthalpies by 0.04 eV per atom on average, but, partly against estimated enthalpies, it put some halides 0.05 to 0.27 too low."}, "notes": ["A learned potential took the relaxation's first steps, and DFT finished it. No distortion of lower symmetry was looked for, except any that an order of spins or orbitals brings, so the crystal may be unstable against one.", "The values with spin–orbit coupling rest on a further run, with no atom moved and the spins started along c. All the others leave it out. Without spin–orbit coupling, the formation energy of a compound of Pb or Bi is probably too low.", "The hull is built from a list of measured and predicted phases of these elements, in the same method. Most of those were relaxed by a learned potential and then loosely by DFT, which in a few left the potential's cell as it was.", "The energies of the metals with a U, and of O₂, F₂ and Cl₂, each have a shift that is fitted to measured formation enthalpies.", "In our tests on halides, partly against estimated enthalpies, the method favoured trivalent Np too much, by up to 0.25 eV per atom, which bears on the energy above the hull.", "The formation energy is relative to bcc Rb, fcc Pb, Np's fitted energy and Cl₂'s fitted energy.", "Our list of phases has no other structure of this formula, so none was compared.", "The moments on neptunium are the spins alone, without the orbital moment, which opposes the spin and is usually as large or larger. The real moments on neptunium, and their order, may be quite different, or they may vanish.", "Neptunium has no stable isotope, so this crystal is radioactive.", "The formation energy isn't corrected for spin–orbit coupling.", "In our tests on NpO₂ and PuO₂, the gap in r²SCAN+U was 0.9 to 1.4 eV too narrow (against the measured gaps in McCleskey et al., J. Appl. Phys. 113, 013515, 2013).", "With spin–orbit coupling a gap in r²SCAN+U is usually too narrow, so it needn't be nearer the real one than the gap without.", "r²SCAN+U can choose the wrong magnetic order, or give one to a crystal that really has none."], "caution": "Some of these results are doubtful; see the notes after them.", "structure": {"cell": {"a": 7.42, "c": 13.82}, "sites": [["Rb", "2b", 0, 0, 0], ["Pb", "2c", "1/3", "2/3", 0.25], ["Np", "2d", "2/3", "1/3", 0.25], ["Cl", "12i", 0.0142, 0.3776, 0.6354]], "relaxed_in": "r²SCAN+U (U = 1 eV on Np)", "before_relaxation": {"source": "a calculated one from the Alexandria database", "space_group": "P-31c", "cell": {"a": 7.486, "c": 13.965}, "sites": [["Rb", "2b", 0, 0, 0], ["Pb", "2c", "1/3", "2/3", 0.25], ["Np", "2d", "2/3", "1/3", 0.25], ["Cl", "12i", 0.0176, 0.3775, 0.6394]]}}, "values": {"formation_energy_eV_per_atom": -2.023, "energy_above_hull_meV_per_atom": 50, "band_gap_eV": 2.84, "gap_is_direct": true, "least_direct_gap_eV": 2.84, "density_g_per_cm3": 3.74, "volume_Å3_per_atom": 36.6, "magnetic_order": "ferromagnetic", "kind_of_order_is_decided_in_this_method": false, "net_moment_μB_per_formula_unit": 4.0, "band_gap_with_spin_orbit_eV": 2.25, "dimensions_of_bonding": 3, "is_polar": false, "nearest_neighbours_Å": {"Np–Cl": 2.76, "Pb–Cl": 2.9, "Rb–Cl": 3.33}, "neighbours": {"Rb": "6 Cl at 3.33 Å [RbCl₆ octahedron]", "Pb": "6 Cl at 2.90 Å [PbCl₆ octahedron, angles 79 to 96°]", "Np": "6 Cl at 2.76 Å [NpCl₆ octahedron, angles 84 to 96°]", "Cl": "1 Np at 2.76 Å, 1 Pb at 2.90 Å and 1 Rb at 3.33 Å"}, "lowest_mixture_of_other_formulas": [{"formula": "RbPb2Cl5", "space_group": "P2_1/c", "share_of_atoms": 0.444, "formation_energy_eV_per_atom": -1.622, "structure_is_by_analogy": true}, {"formula": "NpCl3", "space_group": "P6_3/m", "share_of_atoms": 0.333, "formation_energy_eV_per_atom": -2.461, "structure_is_from": "the Materials Project"}, {"formula": "Rb2NpCl5", "space_group": "Pnma", "share_of_atoms": 0.222, "formation_energy_eV_per_atom": -2.394, "structure_is_by_analogy": true}], "energy_above_that_mixture_meV_per_atom": 50}, "notes_on_the_results": {"notes": ["Through its 6 Cl, Pb shares edges with 3 Np. Through its 6 Cl, Np shares edges with 3 Pb. That count leaves out Rb.", "The magnetic order is undecided, since the lowest states are too close to rank with confidence. The spins lie 7.4 Å or more apart and hardly couple, so they would be paramagnetic at all but the lowest temperatures.", "Occupations of the f shells' natural orbitals, out of 1 for each spin, with U = 1 eV on Np: Np, majority 1.00 × 4, 0.04 × 2, 0.01 and minority 0.03 × 3, 0.01 × 3, 0.00. These 5f orbitals are found without spin–orbit coupling, which would mix them, so the real states are combinations of them.", "The electrons with a U may settle in several states, and this is the lowest that a search found in this cell.", "The band gap is direct, at Γ. Both edges of the gap belong to the majority spin."]}, "run_times": {"relaxation_and_ground_state": ["The learned potential PET-OMat, first guess at the structure, which DFT may not use (18 atoms): 10 s on 4 vCPUs (AMD EPYC).", "r²SCAN+U single point, 8 runs (18 atoms, spin-polarised): from 31 s (12 k-points, light settings) to 2.4 min (18 k-points) on 4 vCPUs, summing to 9.2 min.", "r²SCAN+U single point, 4 runs (36 atoms, spin-polarised, light settings): from 24 s (6 k-points) to 85 s (16 k-points) on 16 vCPUs (Intel Xeon), summing to 2.8 min.", "r²SCAN+U search for the lowest filling of the orbitals, 2 runs (18 atoms, 2×2×2 k-mesh, spin-polarised, light settings): 57 to 60 s each on 4 vCPUs (Intel Xeon).", "r²SCAN+U relaxation, 3 runs (18 atoms, spin-polarised): from 57 s (75 k-points, 2 steps) to 2.6 min (18 k-points, 9 steps) on 16 vCPUs (Intel Xeon), summing to 6.0 min.", "r²SCAN+U single point with band energies, 3 runs (18 atoms, spin-polarised): from 36 s (75 k-points, bands at 3 k-points) to 47 s (12 k-points, bands at 12 k-points) on 16 vCPUs (Intel Xeon), summing to 2.1 min.", "r²SCAN+U+SOC single point with band energies, 2 runs (18 atoms, 12 k-points): 4.1 min (bands at 12 k-points) and 11 min (with a search for the band edges over many further k-points) on 16 vCPUs (Intel Xeon).", "Together these used 7.8 vCPU-hours."]}}